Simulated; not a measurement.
{"formula": "HfMnZn17", "space_group": "R3m", "property": "relaxed structure and formation energy", "method": {"name": "r²SCAN", "program": "dft", "known_error": "On magnetic metals in our tests, it missed measured formation enthalpies by 0.08 eV per atom and volumes by 2% on average. Its competing phases and elements may have used any of our builds. Put on one zero, their energies agreed within 0.13 meV per atom in nine of ten, but about one magnetic run in fifty ended in another state."}, "notes": ["A learned potential took the relaxation's first steps, and DFT finished it. No distortion of lower symmetry was looked for, except any that an order of spins or orbitals brings, so the crystal may be unstable against one.", "The values with spin–orbit coupling rest on a further run, with no atom moved and the spins started along c. All the others leave it out.", "The hull is built from a list of measured and predicted phases of these elements, in the same method. Most of those were relaxed by a learned potential and then loosely by DFT, which in a few left the potential's cell as it was.", "In our tests the cohesive energies of 22 transition metals missed by 0.4 eV per atom on average, and a compound carries its elements' errors in proportion.", "The states at the Fermi level are averaged over about 0.1 eV.", "A label such as Zn1 counts that element's sites, in the structure's order.", "The formation energy is relative to hcp Hf, antiferromagnetic δ-Mn (lower in r²SCAN than its usual form) and hcp Zn.", "Our list of phases has no other structure of this formula, so none was compared.", "r²SCAN can give a metal moments that are too large, or that the real one lacks, and can choose the wrong order."], "structure": {"cell": {"a": 8.652, "c": 12.966}, "sites": [["Hf", "3a", 0, 0, -0.0008], ["Mn", "3a", 0, 0, 0.2769], ["Zn", "3a", 0, 0, 0.5657], ["Zn", "3a", 0, 0, 0.7667], ["Zn", "9b", 0.1601, 0.8399, 0.1522], ["Zn", "9b", 0.168, 0.832, 0.502], ["Zn", "9b", 0.1691, 0.8309, 0.8409], ["Zn", "18c", 0.0244, 0.3509, 0.3314]], "relaxed_in": "r²SCAN", "before_relaxation": {"source": "a calculated one from the Alexandria database", "space_group": "R3m", "cell": {"a": 8.763, "c": 13.193}, "sites": [["Hf", "3a", 0, 0, 0], ["Mn", "3a", 0, 0, 0.2696], ["Zn", "3a", 0, 0, 0.5662], ["Zn", "3a", 0, 0, 0.7658], ["Zn", "9b", 0.1608, 0.8392, 0.1533], ["Zn", "9b", 0.1691, 0.8309, 0.5036], ["Zn", "9b", 0.1703, 0.8297, 0.837], ["Zn", "18c", 0.0195, 0.3418, 0.331]]}}, "values": {"formation_energy_eV_per_atom": -0.056, "energy_above_hull_meV_per_atom": 37, "cohesive_energy_eV_per_atom": 1.88, "band_gap_eV": 0.0, "states_at_fermi_level_per_eV_per_atom": 0.22, "unenhanced_sommerfeld_coefficient_mJ_per_K2_per_mol_of_atoms": 0.52, "density_g_per_cm3": 7.97, "volume_Å3_per_atom": 14.75, "magnetic_order": "ferromagnetic", "kind_of_order_is_decided_in_this_method": true, "net_moment_μB_per_formula_unit": 4.18, "formation_energy_with_spin_orbit_eV_per_atom": -0.056, "band_gap_with_spin_orbit_eV": 0.0, "states_at_fermi_level_with_spin_orbit_per_eV_per_atom": 0.22, "dimensions_of_bonding": 3, "is_polar": true, "nearest_neighbours_Å": {"Zn–Zn": 2.45, "Mn–Zn": 2.8, "Hf–Zn": 3.01}, "neighbours": {"Hf": "19 Zn at 3.01 to 3.35 Å and 1 Mn at 3.60 Å", "Mn": "12 Zn (3 at 2.80, 3 at 2.89 and 6 at 3.02 Å) and 1 Hf at 3.60 Å", "Zn1": "13 Zn at 2.61 to 2.99 Å", "Zn2": "13 Zn at 2.61 to 3.01 Å and 1 Hf at 3.01 Å", "Zn3": "9 Zn at 2.45 to 2.80 Å, 1 Mn at 2.89 Å and 1 Hf at 3.11 Å", "Zn4": "10 Zn at 2.51 to 2.65 Å and 1 Hf at 3.26 Å", "Zn5": "9 Zn at 2.45 to 2.71 Å, 1 Mn at 2.80 Å and 2 Hf at 3.26 and 3.35 Å [icosahedron]", "Zn6": "10 Zn at 2.54 to 3.01 Å, 1 Mn at 3.02 Å and 1 Hf at 3.02 Å"}, "lowest_mixture_of_other_formulas": [{"formula": "HfZn12", "space_group": "I4/mmm", "share_of_atoms": 0.684, "formation_energy_eV_per_atom": -0.106, "structure_is_from": "Alexandria"}, {"formula": "MnZn3", "space_group": "Pm-3m", "share_of_atoms": 0.21, "formation_energy_eV_per_atom": -0.101, "structure_is_from": "the Materials Project"}, {"formula": "Zn", "share_of_atoms": 0.105}], "energy_above_that_mixture_meV_per_atom": 37}, "run_times": {"relaxation_and_ground_state": ["The learned potential PET-OMat, first guess at the structure, which DFT may not use (19 atoms): 7 s on 4 vCPUs (AMD EPYC).", "r²SCAN single point (19 atoms, 32 k-points, spin-polarised): 25 s on 4 vCPUs (Intel Xeon).", "r²SCAN single point, 12 runs (spin-polarised): from 11 s (19 atoms, 256 k-points, light settings) to 5.6 min (76 atoms, 128 k-points) on 16 vCPUs, summing to 22 min.", "r²SCAN relaxation, 2 runs (spin-polarised): 73 s (19 atoms, 175 k-points, 7 steps) and 6.8 min (38 atoms, 192 k-points, 4 steps) on 16 vCPUs (Intel Xeon).", "r²SCAN single point with band energies (19 atoms, 8×8×8 k-mesh, bands at 98 k-points, spin-polarised): 2.3 min on 16 vCPUs (Intel Xeon).", "r²SCAN single point with density of states (19 atoms, 80 k-points, 640-point k-mesh for the density of states, spin-polarised): 35 s on 16 vCPUs (Intel Xeon).", "r²SCAN+SOC single point with density of states (19 atoms, 80 k-points, 640-point k-mesh for the density of states): 99 s on 16 vCPUs (Intel Xeon).", "Together these used 9.4 vCPU-hours."]}}